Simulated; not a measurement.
{"series": "Ions by the loss of NH2 from Se(NH2)X, in the gas", "what_changes": "the ligand X", "about": "These values are gathered from the members' own records, and the series may have further members that aren't given here. A pair of members is compared in the methods that have both. The methods disagree on it if two put it in opposite orders, each by more than any stated margin, and it's otherwise too close to tell if one is within that margin. Signs are counted likewise. A percentage is null where the mean size is within the margin. Agreement between methods doesn't show that they're right.", "quantities": [{"quantity": "the threshold at 0 K of dissociative attachment, with the electron on what is lost, in eV", "methods_and_checks": ["A threshold is the least energy that an electron has to bring for the parts at rest, with no barrier or resonance calculated, and a negative one means that the step gives out energy. Single points in PySCF, in a triple-zeta basis with diffuse functions (quadruple zeta for CCSD(T)), on ωB97X-D3(BJ) structures, with a shared spin–orbit shift and, unless the value is vertical, zero-point energy. A member may never have been made. Each ion has the lowest form that any start reached. Other isomers weren't searched for, and may lie lower. Thresholds of attachment aren't checked against measurements."], "members": [{"member": "e⁻ + SeH(NH2) → SeH + NH2⁻ (X = H)", "ωB97M-V": 1.65, "PBE0-D3(BJ)": 1.79, "r²SCAN-D4": 1.67, "B2GP-PLYP-D3(BJ)": 1.62, "CCSD(T)": 1.6}, {"member": "e⁻ + SeCl(NH2) → SeCl + NH2⁻ (X = Cl)", "ωB97M-V": 1.91, "PBE0-D3(BJ)": 2.04, "r²SCAN-D4": 1.96, "B2GP-PLYP-D3(BJ)": 1.9, "CCSD(T)": 1.87}, {"member": "e⁻ + SeBr(NH2) → SeBr + NH2⁻ (X = Br)", "ωB97M-V": 1.84, "PBE0-D3(BJ)": 1.97, "r²SCAN-D4": 1.89, "B2GP-PLYP-D3(BJ)": 1.83, "CCSD(T)": 1.79}, {"member": "e⁻ + Se(NH2)2 → Se(NH2) + NH2⁻ (X = NH2, amido)", "ωB97M-V": 1.62, "PBE0-D3(BJ)": 1.72, "r²SCAN-D4": 1.61, "B2GP-PLYP-D3(BJ)": 1.59, "CCSD(T)": 1.61}, {"member": "e⁻ + Se(NH2)(NHtBu) → Se(NHtBu) + NH2⁻ (X = NHtBu, tert-butylamido)", "ωB97M-V": 1.55, "PBE0-D3(BJ)": 1.62, "r²SCAN-D4": 1.5, "B2GP-PLYP-D3(BJ)": 1.49, "CCSD(T)": 1.52}, {"member": "e⁻ + Se(NH2)(NEtMe) → Se(NEtMe) + NH2⁻ (X = NEtMe, ethylmethylamido)", "ωB97M-V": 1.54, "PBE0-D3(BJ)": 1.59, "r²SCAN-D4": 1.46, "B2GP-PLYP-D3(BJ)": 1.47, "CCSD(T)": 1.51}, {"member": "e⁻ + Se(NH2)(NEt2) → Se(NEt2) + NH2⁻ (X = NEt2, diethylamido)", "ωB97M-V": 1.52, "PBE0-D3(BJ)": 1.58, "r²SCAN-D4": 1.44, "B2GP-PLYP-D3(BJ)": 1.44, "CCSD(T)": 1.48}, {"member": "e⁻ + Se(NH2)(OiPr) → Se(OiPr) + NH2⁻ (X = OiPr, isopropoxo)", "ωB97M-V": 1.87, "PBE0-D3(BJ)": 1.98, "r²SCAN-D4": 1.87, "B2GP-PLYP-D3(BJ)": 1.84, "CCSD(T)": 1.84}, {"member": "e⁻ + Se(NH2)(OtBu) → Se(OtBu) + NH2⁻ (X = OtBu, tert-butoxo)", "ωB97M-V": 1.87, "PBE0-D3(BJ)": 1.97, "r²SCAN-D4": 1.86, "B2GP-PLYP-D3(BJ)": 1.84, "CCSD(T)": 1.84}], "agreement": {"margin": 0.05, "all methods": {"on_each_member's_sign": {"agree": 9, "disagree": 0}, "on_each_pair's_order": {"agree": 27, "disagree": 0, "too_close_to_tell": 9}}, "PBE0-D3(BJ) against ωB97M-V": {"on_each_member's_sign": {"agree": 9, "disagree": 0}, "on_each_pair's_order": {"agree": 27, "disagree": 0, "too_close_to_tell": 9}, "mean_difference": 0.0989, "mean_absolute_difference_as_percent_of_the_mean_size": 5.8, "mean_absolute_difference_in_changes_between_members_as_percent_of_their_mean_size": 20.5}, "r²SCAN-D4 against ωB97M-V": {"on_each_member's_sign": {"agree": 9, "disagree": 0}, "on_each_pair's_order": {"agree": 27, "disagree": 0, "too_close_to_tell": 9}, "mean_difference": -0.0122, "mean_absolute_difference_as_percent_of_the_mean_size": 2.3, "mean_absolute_difference_in_changes_between_members_as_percent_of_their_mean_size": 31.1}, "B2GP-PLYP-D3(BJ) against ωB97M-V": {"on_each_member's_sign": {"agree": 9, "disagree": 0}, "on_each_pair's_order": {"agree": 27, "disagree": 0, "too_close_to_tell": 9}, "mean_difference": -0.0389, "mean_absolute_difference_as_percent_of_the_mean_size": 2.3, "mean_absolute_difference_in_changes_between_members_as_percent_of_their_mean_size": 15.2}, "CCSD(T) against ωB97M-V": {"on_each_member's_sign": {"agree": 9, "disagree": 0}, "on_each_pair's_order": {"agree": 27, "disagree": 0, "too_close_to_tell": 9}, "mean_difference": -0.0344, "mean_absolute_difference_as_percent_of_the_mean_size": 2.0, "mean_absolute_difference_in_changes_between_members_as_percent_of_their_mean_size": 7.3}}}, {"quantity": "the threshold at 0 K of dissociative ionisation, in eV", "methods_and_checks": ["A threshold is the least energy that an electron has to bring for the parts at rest, with no barrier or resonance calculated, and a negative one means that the step gives out energy. Single points in PySCF, in a triple-zeta basis with diffuse functions (quadruple zeta for CCSD(T)), on ωB97X-D3(BJ) structures, with a shared spin–orbit shift and, unless the value is vertical, zero-point energy. A member may never have been made. Each ion has the lowest form that any start reached. Other isomers weren't searched for, and may lie lower. The check that follows covers only the members that are marked as within it. On 16 measured thresholds of dissociative ionisation (of halomethanes, three hydrides and three carbonyls), ωB97M-V is off by a mean of 0.25 eV (2.1%), which passes the limit of 3% that was set beforehand, as do its trends."], "members": [{"member": "e⁻ + SeH(NH2) → SeH⁺ + NH2 + 2 e⁻ (X = H)", "ωB97M-V": 12.1, "PBE0-D3(BJ)": 12.11, "r²SCAN-D4": 12.02, "B2GP-PLYP-D3(BJ)": 11.99, "CCSD(T)": 12.07}, {"member": "e⁻ + SeCl(NH2) → SeCl⁺ + NH2 + 2 e⁻ (X = Cl)", "ωB97M-V": 11.91, "PBE0-D3(BJ)": 11.86, "r²SCAN-D4": 11.73, "B2GP-PLYP-D3(BJ)": 11.82, "CCSD(T)": 11.92}, {"member": "e⁻ + SeBr(NH2) → SeBr⁺ + NH2 + 2 e⁻ (X = Br)", "ωB97M-V": 11.64, "PBE0-D3(BJ)": 11.57, "r²SCAN-D4": 11.43, "B2GP-PLYP-D3(BJ)": 11.52, "CCSD(T)": 11.63}, {"member": "e⁻ + Se(NH2)2 → Se(NH2)⁺ + NH2 + 2 e⁻ (X = NH2, amido)", "note": "In ωB97M-V, Se(NH2)⁺ is a mixture of spins (⟨S²⟩ is 0.27, against 0.00 for a pure singlet), and no energy is corrected for that.", "ωB97M-V": 10.83, "PBE0-D3(BJ)": 10.85, "r²SCAN-D4": 10.74, "B2GP-PLYP-D3(BJ)": 10.8, "CCSD(T)": 10.8}, {"member": "e⁻ + Se(NH2)(NHtBu) → Se(NHtBu)⁺ + NH2 + 2 e⁻ (X = NHtBu, tert-butylamido)", "ωB97M-V": 9.99, "PBE0-D3(BJ)": 9.94, "r²SCAN-D4": 9.78, "B2GP-PLYP-D3(BJ)": 9.8, "CCSD(T)": 9.88}, {"member": "e⁻ + Se(NH2)(NEtMe) → Se(NEtMe)⁺ + NH2 + 2 e⁻ (X = NEtMe, ethylmethylamido)", "ωB97M-V": 9.83, "PBE0-D3(BJ)": 9.77, "r²SCAN-D4": 9.6, "B2GP-PLYP-D3(BJ)": 9.63, "CCSD(T)": 9.7}, {"member": "e⁻ + Se(NH2)(NEt2) → Se(NEt2)⁺ + NH2 + 2 e⁻ (X = NEt2, diethylamido)", "ωB97M-V": 9.71, "PBE0-D3(BJ)": 9.64, "r²SCAN-D4": 9.45, "B2GP-PLYP-D3(BJ)": 9.51, "CCSD(T)": 9.59}, {"member": "e⁻ + Se(NH2)(OiPr) → Se(OiPr)⁺ + NH2 + 2 e⁻ (X = OiPr, isopropoxo)", "ωB97M-V": 10.94, "PBE0-D3(BJ)": 10.85, "r²SCAN-D4": 10.66, "B2GP-PLYP-D3(BJ)": 10.79, "CCSD(T)": 10.99}, {"member": "e⁻ + Se(NH2)(OtBu) → Se(OtBu)⁺ + NH2 + 2 e⁻ (X = OtBu, tert-butoxo)", "ωB97M-V": 10.76, "PBE0-D3(BJ)": 10.66, "r²SCAN-D4": 10.46, "B2GP-PLYP-D3(BJ)": 10.6, "CCSD(T)": 10.81}], "agreement": {"margin": 0.05, "all methods": {"on_each_member's_sign": {"agree": 9, "disagree": 0}, "on_each_pair's_order": {"agree": 34, "disagree": 1, "too_close_to_tell": 1}}, "PBE0-D3(BJ) against ωB97M-V": {"on_each_member's_sign": {"agree": 9, "disagree": 0}, "on_each_pair's_order": {"agree": 35, "disagree": 0, "too_close_to_tell": 1}, "mean_difference": -0.0511, "mean_absolute_difference_as_percent_of_the_mean_size": 0.5, "mean_absolute_difference_in_changes_between_members_as_percent_of_their_mean_size": 4.4}, "r²SCAN-D4 against ωB97M-V": {"on_each_member's_sign": {"agree": 9, "disagree": 0}, "on_each_pair's_order": {"agree": 35, "disagree": 1}, "mean_difference": -0.204, "mean_absolute_difference_as_percent_of_the_mean_size": 1.9, "mean_absolute_difference_in_changes_between_members_as_percent_of_their_mean_size": 8.5}, "B2GP-PLYP-D3(BJ) against ωB97M-V": {"on_each_member's_sign": {"agree": 9, "disagree": 0}, "on_each_pair's_order": {"agree": 35, "disagree": 0, "too_close_to_tell": 1}, "mean_difference": -0.139, "mean_absolute_difference_as_percent_of_the_mean_size": 1.3, "mean_absolute_difference_in_changes_between_members_as_percent_of_their_mean_size": 6.3}, "CCSD(T) against ωB97M-V": {"on_each_member's_sign": {"agree": 9, "disagree": 0}, "on_each_pair's_order": {"agree": 35, "disagree": 0, "too_close_to_tell": 1}, "mean_difference": -0.0356, "mean_absolute_difference_as_percent_of_the_mean_size": 0.6, "mean_absolute_difference_in_changes_between_members_as_percent_of_their_mean_size": 7.7}}}, {"quantity": "the threshold at 0 K of dissociative attachment, with the electron on what remains, in eV", "methods_and_checks": ["A threshold is the least energy that an electron has to bring for the parts at rest, with no barrier or resonance calculated, and a negative one means that the step gives out energy. Single points in PySCF, in a triple-zeta basis with diffuse functions (quadruple zeta for CCSD(T)), on ωB97X-D3(BJ) structures, with a shared spin–orbit shift and, unless the value is vertical, zero-point energy. A member may never have been made. Each ion has the lowest form that any start reached. Other isomers weren't searched for, and may lie lower. Thresholds of attachment aren't checked against measurements."], "members": [{"member": "e⁻ + SeH(NH2) → SeH⁻ + NH2 (X = H)", "ωB97M-V": 0.25, "PBE0-D3(BJ)": 0.24, "r²SCAN-D4": 0.08, "B2GP-PLYP-D3(BJ)": 0.21, "CCSD(T)": 0.2}, {"member": "e⁻ + SeCl(NH2) → SeCl⁻ + NH2 (X = Cl)", "ωB97M-V": 0.19, "PBE0-D3(BJ)": 0.25, "r²SCAN-D4": 0.16, "B2GP-PLYP-D3(BJ)": 0.17, "CCSD(T)": 0.15}, {"member": "e⁻ + SeBr(NH2) → SeBr⁻ + NH2 (X = Br)", "ωB97M-V": 0.1, "PBE0-D3(BJ)": 0.16, "r²SCAN-D4": 0.08, "B2GP-PLYP-D3(BJ)": 0.09, "CCSD(T)": 0.05}, {"member": "e⁻ + Se(NH2)2 → Se(NH2)⁻ + NH2 (X = NH2, amido)", "ωB97M-V": 0.98, "PBE0-D3(BJ)": 1.0, "r²SCAN-D4": 0.86, "B2GP-PLYP-D3(BJ)": 0.94, "CCSD(T)": 0.92}, {"member": "e⁻ + Se(NH2)(NHtBu) → Se(NHtBu)⁻ + NH2 (X = NHtBu, tert-butylamido)", "ωB97M-V": 0.85, "PBE0-D3(BJ)": 0.88, "r²SCAN-D4": 0.73, "B2GP-PLYP-D3(BJ)": 0.82, "CCSD(T)": 0.78}, {"member": "e⁻ + Se(NH2)(NEtMe) → Se(NEtMe)⁻ + NH2 (X = NEtMe, ethylmethylamido)", "ωB97M-V": 0.76, "PBE0-D3(BJ)": 0.78, "r²SCAN-D4": 0.62, "B2GP-PLYP-D3(BJ)": 0.72, "CCSD(T)": 0.69}, {"member": "e⁻ + Se(NH2)(NEt2) → Se(NEt2)⁻ + NH2 (X = NEt2, diethylamido)", "ωB97M-V": 0.71, "PBE0-D3(BJ)": 0.74, "r²SCAN-D4": 0.58, "B2GP-PLYP-D3(BJ)": 0.68, "CCSD(T)": 0.64}, {"member": "e⁻ + Se(NH2)(OiPr) → Se(OiPr)⁻ + NH2 (X = OiPr, isopropoxo)", "ωB97M-V": 0.74, "PBE0-D3(BJ)": 0.78, "r²SCAN-D4": 0.67, "B2GP-PLYP-D3(BJ)": 0.72, "CCSD(T)": 0.71}, {"member": "e⁻ + Se(NH2)(OtBu) → Se(OtBu)⁻ + NH2 (X = OtBu, tert-butoxo)", "ωB97M-V": 0.77, "PBE0-D3(BJ)": 0.81, "r²SCAN-D4": 0.69, "B2GP-PLYP-D3(BJ)": 0.76, "CCSD(T)": 0.73}], "agreement": {"margin": 0.05, "all methods": {"on_each_member's_sign": {"agree": 8, "disagree": 0, "too_close_to_tell": 1}, "on_each_pair's_order": {"agree": 28, "disagree": 1, "too_close_to_tell": 7}}, "PBE0-D3(BJ) against ωB97M-V": {"on_each_member's_sign": {"agree": 9, "disagree": 0}, "on_each_pair's_order": {"agree": 30, "disagree": 0, "too_close_to_tell": 6}, "mean_difference": 0.0322, "mean_absolute_difference_as_percent_of_the_mean_size": 5.8, "mean_absolute_difference_in_changes_between_members_as_percent_of_their_mean_size": 6.8}, "r²SCAN-D4 against ωB97M-V": {"on_each_member's_sign": {"agree": 9, "disagree": 0}, "on_each_pair's_order": {"agree": 28, "disagree": 1, "too_close_to_tell": 7}, "mean_difference": -0.0978, "mean_absolute_difference_as_percent_of_the_mean_size": 16.4, "mean_absolute_difference_in_changes_between_members_as_percent_of_their_mean_size": 16.5}, "B2GP-PLYP-D3(BJ) against ωB97M-V": {"on_each_member's_sign": {"agree": 9, "disagree": 0}, "on_each_pair's_order": {"agree": 30, "disagree": 0, "too_close_to_tell": 6}, "mean_difference": -0.0267, "mean_absolute_difference_as_percent_of_the_mean_size": 4.5, "mean_absolute_difference_in_changes_between_members_as_percent_of_their_mean_size": 3.9}, "CCSD(T) against ωB97M-V": {"on_each_member's_sign": {"agree": 8, "disagree": 0, "too_close_to_tell": 1}, "on_each_pair's_order": {"agree": 29, "disagree": 0, "too_close_to_tell": 7}, "mean_difference": -0.0533, "mean_absolute_difference_as_percent_of_the_mean_size": 9.0, "mean_absolute_difference_in_changes_between_members_as_percent_of_their_mean_size": 4.9}}}]}